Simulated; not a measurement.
{"formula": "Cs2MgPo2", "space_group": "Ibam", "property": "orbital make-up of the electronic states", "method": {"name": "r²SCAN+rVV10, with Löwdin's projections of the states", "program": "our DFT code", "known_error": "In our tests on 61 crystals, our DFT code and VASP agreed within 0.05 eV on a centre and 1 point on a share nine times in ten, but another choice of orbitals often changes a share by 10 to 60% of itself, and typically moves a centre by 0.1 eV, or by 0.3 for an early metal's d and 0.7 for a metal's p."}, "notes": ["Our DFT code projects the states on free atoms' orbitals, made orthogonal by Löwdin's method, and our own script averages over energy, so counts and shares are approximate.", "A shell's centre is the mean energy of the middle 80% of its filled states, over all its element's atoms, and its marks are the means around their 10% and 90% points. Its count includes its share of the bonds, so a formally empty shell has one too.", "Energies are from the valence-band top, and states are counted down to −17 eV. A shell may have gaps between its marks, so its centre is a mean and needn't be a level. Weight in a distant band can pull a mark far out, and the centre too.", "The shares of the highest filled and the lowest empty state are means over any states that are degenerate with them. Those within 0.3 eV can differ, since a flatter band nearby can outweigh that state.", "The empty d shell of Cs isn't projected on, so the other atoms' shares take in part of that weight.", "These states are calculated without spin–orbit coupling, which would split Cs 5p and Po 6p.", "The remaining notes are on the crystal's structure and ground state.", "Nearly all the compounds of Po from which the hull is built are copies of like elements' compounds, so a missing competing phase is likelier than usual.", "Without spin–orbit coupling, the gap in r²SCAN+rVV10 of a compound of Pb, Bi or Po can be far wider than the real one, as it is in PbTe and Bi₂Te₃.", "With spin–orbit coupling a gap in r²SCAN+rVV10 is usually too narrow, so it needn't be nearer the real one than the gap without."], "caution": "Some of these results are doubtful; see the notes after them.", "values": {"filled_shells": {"Cs 5p": {"electrons_per_atom": 6.0, "centre_eV": -8.66, "lower_mark_eV": -8.8, "upper_mark_eV": -8.6}, "Po 6p": {"electrons_per_atom": 5.3, "centre_eV": -1.0, "lower_mark_eV": -2.5, "upper_mark_eV": -0.3}}, "shares_within_0.3_eV_of_the_valence_band_top_percent": {"Po 6p": 96, "the rest": 4}, "shares_within_0.3_eV_of_the_conduction_band_bottom_percent": {"Po 6p": 7, "the rest": 93}, "shares_of_the_highest_filled_state_percent": {"Po 6p": 98, "the rest": 2}, "shares_of_the_lowest_empty_state_percent": {"Po 6p": 2, "the rest": 98}}, "structure": {"cell": {"a": 8.124, "b": 15.602, "c": 7.422}, "sites": [["Cs", "8j", 0.1697, 0.3551, 0], ["Mg", "4a", 0, 0, 0.25], ["Po", "8j", 0.1889, 0.1039, 0]], "relaxed_in": "r²SCAN+rVV10", "starting_structure": "a guess, made by putting other elements into another crystal's structure, with its cell estimated from like compounds, by learned potentials and a fit to DFT's volumes"}, "ground_state": {"method": "r²SCAN+rVV10", "program": "our DFT code", "energy_above_hull_meV_per_atom": 0, "magnetic_order": "none"}, "notes_on_the_results": {"notes": ["The highest energy at which Cs 5p holds most of the states is −8.52 eV, and the next band begins 5.60 eV above that.", "The rest of the states lies in shells that aren't named, such as most elements' outer s, or in no orbital, as between the atoms. At the conduction-band bottom it is so large that the named shells are a poor description. Most metals' empty p shells aren't projected on, so their neighbours' counts and shares take in part of that weight."]}, "run_times": {"this_property": ["Our DFT code, r²SCAN+rVV10 single point with density of states (10 atoms, 4×4×4 k-mesh, 9×9×9 k-mesh for the density of states): 65 s on 16 vCPUs (Intel Xeon)."]}}